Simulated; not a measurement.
{"formula": "CuAlAt4", "space_group": "I-4", "property": "electric field gradients and quadrupole couplings", "method": {"name": "r²SCAN+rVV10", "program": "dft", "known_error": "In our tests on 74 crystals, 83 quadrupole couplings of various elements lay typically 10% from the measured ones, and within 25% four times in five, though small ones can be far off."}, "notes": ["The gradients are for atoms at rest. Vzz is the tensor's principal value of largest size. A coupling is the size of eQVzz/h, for the isotope's tabulated quadrupole moment Q (Stone, IAEA, INDC(NDS)-0833, 2021).", "Spin–orbit coupling is left out, which can move the gradients at and beside At. In our tests it moved some heavy elements' by next to nothing, and Bi's in Bi₂Se₃ by over half.", "We haven't compared a gradient at At with measurement, so the known error doesn't cover it.", "The remaining notes are on the crystal's structure and ground state.", "Nearly all the compounds of At from which the hull is built are copies of like elements' compounds, so a missing competing phase is likelier than usual.", "Spin–orbit coupling, left out unless a result names it, is strong in At. In our r²SCAN tests it raised four astatides' formation energies by 0.2 eV per At atom, lowered KAtF₄'s by as much, and narrowed the astatides' gaps by up to 0.9 eV.", "The gap in r²SCAN+rVV10 is typically 20 to 30% too narrow, by our tests.", "With spin–orbit coupling a gap in r²SCAN+rVV10 is usually too narrow, so it needn't be nearer the real one than the gap without."], "values": {"sites": {"Cu": {"Vzz_1e21_V_per_m2": -0.31, "asymmetry": 0.0, "Vzz_axis": "along c", "isotope": "63Cu", "quadrupole_coupling_size_MHz": 1.63, "highest_NQR_line_MHz": 0.816}, "Al": {"Vzz_1e21_V_per_m2": 0.21, "asymmetry": 0.0, "isotope": "27Al", "quadrupole_coupling_size_MHz": 0.728, "highest_NQR_line_MHz": 0.218}, "At": {"Vzz_1e21_V_per_m2": 92.9, "asymmetry": 0.75}}}, "structure": {"cell": {"a": 6.267, "c": 11.75}, "sites": [["Cu", "2a", 0, 0, 0], ["Al", "2c", 0, 0.5, 0.25], ["At", "8g", 0.2555, 0.2569, 0.1228]], "relaxed_in": "r²SCAN+rVV10", "starting_structure": "a guess, made by putting other elements into another crystal's structure, with its cell estimated from like compounds, by learned potentials and a fit to DFT's volumes"}, "ground_state": {"method": "r²SCAN+rVV10", "program": "dft", "energy_above_hull_meV_per_atom": 0, "magnetic_order": "none"}, "notes_on_the_results": {"notes": ["By Löwdin's projections, Cu's d orbitals hold 9.91 electrons, and dxy + dx²−y² − (dxz + dyz)/2 − dz² is −0.01, with z along the axis of Vzz. These counts move charge from anions to cations, so they compare only between sites with like neighbours, and to about 0.03 electron. A positive imbalance makes Vzz more positive, but uneven p orbitals, which aren't counted, often outweigh it."]}, "run_times": {"this_property": ["r²SCAN+rVV10 single point with electric field gradients (6 atoms, 200 k-points): 53 s on 4 vCPUs (Intel Xeon).", "r²SCAN+rVV10 single point (6 atoms, 200 k-points): 65 s on 4 vCPUs (Intel Xeon).", "Together these used 7.9 vCPU-minutes."]}}